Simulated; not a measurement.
{"formula": "Ca3In2Ge3O12", "space_group": "Ia-3d", "property": "Bader charges", "method": {"name": "r²SCAN, with Bader's analysis of the density", "program": "our DFT code", "known_error": "In our tests on over 100 crystals, our DFT code's and VASP's mean charges of an element differed by 0.01 e in the median, and by about 0.3 e at most, in perchlorates, where our DFT code's match a calculation with all the electrons."}, "notes": ["A Bader charge is not an oxidation state: in a salt it's usually smaller, and in an alloy it also counts how the atoms share the space.", "Our own script averages the atoms' charges, and gives any maximum of the density on a bond between two like atoms of a non-metal or metalloid to those atoms.", "The remaining notes are on the crystal's structure and ground state.", "The gap in r²SCAN is typically 20 to 30% too narrow, by our tests."], "structure": {"cell": {"a": 12.602}, "sites": [["Ca", "24c", 0.125, 0, 0.25], ["In", "16a", 0, 0, 0], ["Ge", "24d", 0.375, 0, 0.25], ["O", "96h", 0.0349, 0.0552, 0.6578]], "relaxed_in": "r²SCAN", "starting_structure": "a calculated one from the Materials Project"}, "values": {"mean_charges_e": {"Ca": 1.63, "In": 2.02, "Ge": 2.43, "O": -1.35}, "mean_basin_volumes_Å3": {"Ca": 11.6, "In": 11.2, "Ge": 8.0, "O": 14.1}}, "ground_state": {"method": "r²SCAN", "program": "our DFT code", "energy_above_hull_meV_per_atom": 0, "magnetic_order": "none"}, "run_times": {"this_property": ["Our DFT code, r²SCAN single point with Bader charges (80 atoms, 4×4×4 k-mesh): 49 s on 16 vCPUs (Intel Xeon)."]}}